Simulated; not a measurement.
{"formula": "AmN", "space_group": "Fm-3m", "property": "relaxed structure and formation energy", "method": {"name": "r²SCAN", "program": "dft", "known_error": "On compounds of Pa to Cm in our tests, with or without rVV10, it missed over 50 measured formation enthalpies by 0.07 to 0.08 eV per atom and 147 volumes by 2.2% on average."}, "notes": ["DFT took every step of the relaxation. No distortion of lower symmetry was looked for, except any that an order of spins or orbitals brings, so the crystal may be unstable against one.", "The values with spin–orbit coupling rest on a further run, with no atom moved and the spins started along c. All the others leave it out. With Pa to Cm we haven't tested the coupling's effect on the formation energy against measurement, and it can differ much between functionals and between programs.", "The hull is built from a list of measured and predicted phases of these elements, in the same method. Most of those were relaxed by a learned potential and then loosely by DFT, which in a few left the potential's cell as it was.", "In our tests the cohesive energies of Th to Cm missed by up to 1 eV per atom.", "The density takes Am's mass number as 243.", "The states at the Fermi level are averaged over about 0.1 eV.", "Rough estimates, from structures that learned potentials relaxed, put some other structures of this formula higher, and DFT didn't calculate them.", "Nearly all the compounds of Am from which the hull is built are copies of like elements' compounds, so a missing competing phase is likelier than usual.", "A partly filled 5f shell has several states in r²SCAN, and a calculation can end in one that is up to 0.1 eV per atom above the lowest, with another gap and another ranking of the magnetic orders. In our tests, r²SCAN's volumes for metals with moments on americium ran from 4 to 15% too large. In our tests against measurement, r²SCAN bound trivalent americium too weakly, by about 0.8 eV for each Am atom, and tetravalent by 0.4. So it can make americium divalent where it really isn't.", "The moments on americium are the spins alone, without the orbital moment. In trivalent americium, the usual kind, the orbital moment cancels the spin, so americium may really have no moment.", "Americium has no stable isotope, so this crystal is radioactive.", "DFT can miss strong correlation in the 5f bands of americium, so the real states at the Fermi level may be quite different.", "r²SCAN can give a metal moments that are too large, or that the real one lacks, and can choose the wrong order."], "caution": "Some of these results are doubtful; see the notes after them.", "values": {"formation_energy_eV_per_atom": -1.298, "energy_above_hull_meV_per_atom": 0, "cohesive_energy_eV_per_atom": 4.84, "band_gap_eV": 0.0, "states_at_fermi_level_per_eV_per_atom": 1.02, "unenhanced_sommerfeld_coefficient_mJ_per_K2_per_mol_of_atoms": 2.4, "density_g_per_cm3": 13.64, "volume_Å3_per_atom": 15.65, "magnetic_order": "ferromagnetic", "kind_of_order_is_decided_in_this_method": false, "net_moment_μB_per_formula_unit": 6.0, "formation_energy_with_spin_orbit_eV_per_atom": -1.411, "band_gap_with_spin_orbit_eV": 0.0, "states_at_fermi_level_with_spin_orbit_per_eV_per_atom": 1.44, "dimensions_of_bonding": 3, "is_polar": false, "nearest_neighbours_Å": {"Am–N": 2.5}, "neighbours": {"Am": "6 N at 2.50 Å [AmN₆ octahedron]", "N": "6 Am at 2.50 Å"}, "shortest_distances_of_other_pairs_Å": {"Am–Am": 3.54}, "lowest_mixture_of_other_formulas": [{"formula": "Am6N5", "space_group": "C2/m", "share_of_atoms": 0.611, "formation_energy_eV_per_atom": -1.197, "structure_is_by_analogy": true}, {"formula": "Am3N4", "space_group": "R-3m", "share_of_atoms": 0.389, "formation_energy_eV_per_atom": -1.029, "structure_is_by_analogy": true}], "energy_above_that_mixture_meV_per_atom": -167}, "measured": ["Measured: density 13620 kg/m³ (298 K)."], "structure": {"cell": {"a": 5.003}, "sites": [["Am", "4a", 0, 0, 0], ["N", "4b", 0.5, 0.5, 0.5]], "relaxed_in": "r²SCAN", "before_relaxation": {"source": "a guess, made by putting other elements into another crystal's structure, with its cell estimated from like compounds, by learned potentials and a fit to DFT's volumes", "space_group": "Fm-3m", "cell": {"a": 5.005}, "sites": [["Am", "4a", 0, 0, 0], ["N", "4b", 0.5, 0.5, 0.5]]}}, "notes_on_the_results": {"notes": ["Through its 6 N, Am shares edges with 12 Am, and corners with 6 Am (Am–N–Am 180°).", "The formation energy is relative to distorted double hcp Am (antiferromagnetic in r²SCAN, unlike the real metal) and N₂ molecules.", "The relaxed crystal is itself among the listed phases, one built by analogy with a form of SmN.", "Spin–orbit coupling's change in the states at the Fermi level is so large that it may come from a sharp peak in the density of states, and is then unreliable.", "Its orders lie further apart than couplings of spins could put them, mostly by their fillings of the 5f orbitals, so the order is in doubt."]}, "run_times": {"relaxation_and_ground_state": ["r²SCAN single point, 18 runs (spin-polarised): from 4 s (2 atoms, 8×8×8 k-mesh, light settings) to 2.1 min (8 atoms, 726 k-points) on 4 vCPUs (Intel Xeon), summing to 8.3 min.", "r²SCAN relaxation, 3 runs (spin-polarised): from 42 s (2 atoms, 14×14×14 k-mesh, 4 steps) to 91 s (4 atoms, 576 k-points, 5 steps) on 4 vCPUs (Intel Xeon), summing to 3.1 min.", "r²SCAN relaxation, 4 runs (spin-polarised): from 32 s (4 atoms, 784 k-points, 6 steps) to 83 s (4 atoms, 3,380 k-points, 4 steps) on 16 vCPUs (Intel Xeon), summing to 3.8 min.", "r²SCAN single point with band energies, 3 runs (2 atoms, 19×19×19 k-mesh, spin-polarised): from 30 s (bands at 232 k-points) to 35 s (bands at 17 k-points) on 4 vCPUs (Intel Xeon), summing to 98 s.", "r²SCAN single point with density of states (2 atoms, 16×16×16 k-mesh, spin-polarised): 31 s on 4 vCPUs (Intel Xeon).", "r²SCAN+SOC single point with density of states (2 atoms, 16×16×16 k-mesh): 4.1 min on 4 vCPUs (Intel Xeon).", "Together these used 2.2 vCPU-hours."]}}